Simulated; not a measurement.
{"material": "amorphous SiO₂/largely crystalline HfO₂ with an oxide layer of 75% In and 25% Ge", "family": "dipole layers between amorphous silica and largely crystalline hafnia", "design": {"dopant": "Ge", "codopant": "In", "share": 75}, "added_cations_1e14_per_cm2": {"Ge": 1.81, "In": 5.44}, "method": "Learned potentials made this structure. NEP89 quenched the two films, and PET-MAD relaxed them, and then, with every mass set to 25 u, melted the middle of the stack at 5000 K, held it at 3200 K for 4.5 ps, cooled it to 1400 K in 9 ps and then to 100 K, and relaxed it. r²SCAN at 500 eV (PAW, Γ point, dipole correction) then relaxed it for up to 12 steps, towards 0.12 eV/Å. Atoms tagged 0 stayed where the potentials put them, and those tagged 2 moved as one body. The undoped stacks' and crystalline oxides' values were calculated beforehand in the DFT code, with the same PAW files. A threshold shift is the vacuum step of a blank, which is the same stack with a layer of HfO₂, less this stack's.", "check_against_measurements": "This method missed its check: for six elements, differences between mean shifts were 0.32 V off, where 0.25 was allowed and predicting no change gives 0.44. That supports a large change's direction, and not its size. The other quantities are unchecked. No measured shift was compared for Ge. No measured shift was compared for In.", "limits": "There is no silicon channel, gate metal or fixed charge, and the layer was put at the interface by hand. The potentials have no explicit long-range electrostatics. PET-MAD's energies favour large dipoles more than r²SCAN's do, so it probably exaggerates differences between layers. The slab's free faces can set its gap. The melt's height is fixed by an assumed volume for each oxide, which the added thickness mostly repeats.", "note": "This is one small glass. Its step scatters from glass to glass by 0.6 to 1.2 V, depending on the layer, so only the mean of many is a prediction. A state's shares are as the DFT code divides it among the atoms, and another division would give other shares.", "zero_of_the_shifts": "The blank only adds HfO₂ to HfO₂, which should shift nothing, yet its vacuum step lies 0.26 ± 0.05 V from that of the stack with no layer, for an unknown cause. So the zero of these shifts is unsure by about that much, and those from the blank were mostly more negative than the measured ones. This layer's mean shift is negative from the blank and positive from the stack with no layer, so the calculation doesn't show which way it moves a threshold.", "threshold_shift_of_all_cells_V": {"mean": -0.143, "standard_error": 0.076, "cells": 127, "mean_from_the_stack_with_no_layer": 0.118}, "r2SCAN": {"vacuum_step_hafnia_less_silica_eV": -1.784, "slab_gap_eV": 2.264, "highest_filled_state_shares": {"O": 0.96, "Si": 0.04, "Hf": 0.0, "In": 0.0, "Ge": 0.0}, "lowest_empty_state_shares": {"O": 0.48, "Si": 0.05, "Hf": 0.01, "In": 0.46, "Ge": 0.0}, "threshold_shift_V": 0.264, "largest_force_left_eV_per_angstrom": 0.052, "dopants": {"Ge": {"effective_coordination_number": 3.95, "oxygen_bond_angstrom": 1.761, "share_of_its_oxygens_on_Si": 0.0, "share_of_its_oxygens_on_Hf": 0.62}, "In": {"effective_coordination_number": 4.35, "oxygen_bond_angstrom": 2.101, "share_of_its_oxygens_on_Si": 0.5, "share_of_its_oxygens_on_Hf": 0.46}}, "Si_O_Si_bridges": 43, "oxygens_on_one_Si": 11, "O_O_bonds": 0}, "structure_from_the_learned_potentials": {"cell_angstrom": [10.5, 10.5, 29.0], "elements": "O Si O Si O O O Si O O Si Si O O Si Si O Si O Si O O O O O O Si O O Si Si O Si O O O O O O O O O Si O Si Si Si Si O O O O O O O O Si Si O O O O Si Si O O Si O O O O Si O O Hf O Hf O O O O O O O Hf Hf O Hf O O O O O O O O O O O Hf O Hf O O O Hf Hf O Hf O Hf O O O O Hf O O O O O Hf Hf Hf O Hf O Hf O O O O O Hf Hf O Hf Hf Hf O Hf O Hf O O O In O In In O O O O In O Ge In Ge In O O O O O", "tags": "100110101110011100010110001110011100100000011001011110001000101100111110121121111111111222122111222222212111222122212121222111112221211222211122111111111111111111111", "positions_angstrom": [[4.515, 2.48, 11.745], [8.084, 5.656, 6.577], [2.458, 1.23, 7.774], [1.602, 0.301, 13.179], [1.67, 7.452, 10.734], [4.621, 7.228, 5.482], [2.452, 2.749, 9.905], [8.967, 0.831, 7.162], [5.763, 6.505, 12.033], [4.09, 6.596, 9.994], [3.145, 1.824, 11.089], [7.81, 8.662, 6.779], [7.625, 8.585, 8.412], [8.029, 6.873, 10.451], [4.563, 5.691, 11.255], [6.845, 9.449, 9.507], [8.011, 5.58, 8.206], [2.859, 3.557, 5.744], [8.404, 7.239, 6.25], [9.339, 7.608, 13.184], [5.014, 1.647, 7.22], [2.041, 9.486, 12.179], [9.217, 4.604, 10.364], [6.356, 9.006, 6.147], [0.539, 3.223, 7.942], [4.599, 8.04, 7.946], [5.763, 3.096, 10.912], [7.162, 3.35, 11.673], [7.755, 8.035, 12.82], [5.016, 5.669, 5.896], [3.93, 6.607, 8.372], [6.106, 8.653, 10.768], [1.243, 7.412, 9.148], [5.257, 4.516, 10.399], [9.648, 1.973, 6.213], [4.716, 5.544, 7.474], [0.134, 10.441, 10.884], [10.43, 6.488, 8.93], [6.643, 5.344, 5.812], [5.637, 10.237, 8.735], [2.336, 6.854, 8.13], [2.965, 3.714, 7.356], [6.07, 1.26, 8.367], [9.203, 2.029, 10.636], [6.998, 7.424, 11.56], [10.417, 3.417, 6.423], [4.815, 8.59, 6.416], [0.85, 8.921, 10.994], [9.85, 0.458, 8.456], [7.978, 10.339, 10.235], [7.017, 0.756, 13.109], [2.153, 1.616, 12.367], [3.515, 5.237, 12.365], [3.967, 4.629, 5.149], [7.546, 1.38, 7.72], [0.984, 8.976, 9.021], [6.127, 0.111, 14.269], [3.644, 0.997, 6.631], [3.87, 9.921, 6.201], [9.304, 4.615, 6.192], [3.649, 0.412, 10.487], [1.226, 3.705, 5.441], [8.974, 5.938, 9.475], [8.763, 3.424, 11.338], [8.76, 9.914, 6.374], [3.258, 1.998, 5.385], [9.448, 0.551, 10.014], [7.075, 9.883, 15.414], [6.056, 2.197, 9.633], [9.419, 6.008, 13.126], [9.397, 3.329, 12.836], [2.073, 2.758, 8.308], [5.169, 5.053, 20.096], [3.221, 9.076, 22.029], [10.032, 6.504, 19.54], [9.842, 7.727, 17.908], [1.469, 7.962, 22.314], [9.041, 2.384, 15.275], [0.968, 8.051, 19.99], [9.331, 10.379, 19.55], [0.09, 5.006, 16.054], [0.909, 5.125, 19.008], [3.499, 9.858, 19.51], [2.449, 0.003, 14.527], [3.219, 1.29, 19.497], [4.045, 8.24, 18.57], [7.293, 9.117, 17.868], [10.22, 0.049, 23.417], [8.468, 4.146, 23.843], [4.967, 4.146, 23.851], [4.796, 2.53, 20.199], [8.471, 1.34, 23.792], [1.471, 9.4, 23.841], [3.036, 3.591, 18.27], [10.254, 2.539, 17.784], [1.569, 2.628, 20.264], [10.219, 9.076, 22.028], [8.468, 9.398, 23.843], [4.969, 6.589, 23.794], [3.221, 5.296, 23.419], [10.216, 1.299, 21.832], [3.221, 0.045, 23.42], [1.466, 6.59, 23.786], [8.433, 2.562, 20.139], [1.465, 1.342, 23.79], [0.646, 9.244, 18.404], [3.243, 4.854, 19.816], [9.862, 10.355, 16.818], [6.719, 0.047, 23.419], [3.222, 3.826, 22.028], [8.468, 2.711, 22.317], [8.319, 7.806, 20.245], [6.715, 3.827, 22.03], [3.221, 1.299, 21.837], [4.97, 9.397, 23.846], [10.291, 1.672, 19.749], [6.714, 6.55, 21.837], [5.525, 8.083, 19.998], [6.717, 9.078, 22.027], [4.749, 9.043, 16.807], [10.219, 6.548, 21.833], [8.468, 7.962, 22.317], [6.718, 5.295, 23.421], [3.199, 8.965, 15.482], [8.364, 5.377, 19.375], [1.11, 4.047, 17.295], [9.66, 8.169, 14.656], [6.011, 0.152, 17.104], [1.472, 4.148, 23.843], [3.22, 6.55, 21.836], [4.973, 1.34, 23.796], [6.14, 3.71, 17.681], [8.47, 6.587, 23.787], [6.618, 2.516, 19.252], [6.645, 6.294, 19.696], [10.22, 3.824, 22.028], [4.969, 7.959, 22.318], [1.471, 2.71, 22.316], [10.22, 5.296, 23.416], [1.307, 0.611, 18.865], [7.496, 9.599, 19.739], [4.953, 9.583, 13.69], [4.968, 2.709, 22.32], [6.718, 1.301, 21.836], [2.479, 3.776, 15.649], [0.087, 0.346, 13.61], [8.637, 8.557, 16.303], [7.729, 5.578, 15.803], [3.29, 5.268, 14.382], [4.233, 2.932, 16.467], [3.204, 6.509, 18.845], [5.021, 4.673, 15.521], [10.188, 8.292, 11.993], [5.391, 1.159, 15.34], [8.918, 1.366, 13.427], [3.05, 7.228, 14.769], [9.204, 1.482, 16.745], [4.208, 9.483, 11.759], [6.298, 5.198, 16.654], [9.189, 4.652, 14.612], [6.178, 0.528, 19.233], [2.2, 8.754, 17.234], [4.285, 1.28, 17.695], [5.94, 6.512, 17.771], [7.612, 1.516, 17.512]]}, "structure_after_r2SCAN": {"cell_angstrom": [10.5, 10.5, 29.0], "elements": "O Si O Si O O O Si O O Si Si O O Si Si O Si O Si O O O O O O Si O O Si Si O Si O O O O O O O O O Si O Si Si Si Si O O O O O O O O Si Si O O O O Si Si O O Si O O O O Si O O Hf O Hf O O O O O O O Hf Hf O Hf O O O O O O O O O O O Hf O Hf O O O Hf Hf O Hf O Hf O O O O Hf O O O O O Hf Hf Hf O Hf O Hf O O O O O Hf Hf O Hf Hf Hf O Hf O Hf O O O In O In In O O O O In O Ge In Ge In O O O O O", "tags": "100110101110011100010110001110011100100000011001011110001000101100111110121121111111111222122111222222212111222122212121222111112221211222211122111111111111111111111", "positions_angstrom": [[4.565, 2.512, 11.733], [8.084, 5.656, 6.577], [2.458, 1.23, 7.774], [1.671, 0.339, 13.118], [1.738, 7.504, 10.709], [4.621, 7.228, 5.482], [2.493, 2.786, 9.886], [8.967, 0.831, 7.162], [5.763, 6.458, 12.016], [4.131, 6.633, 9.978], [3.197, 1.861, 11.063], [7.81, 8.662, 6.779], [7.625, 8.585, 8.412], [8.011, 6.824, 10.431], [4.586, 5.658, 11.185], [6.85, 9.446, 9.503], [8.011, 5.58, 8.206], [2.859, 3.557, 5.744], [8.404, 7.239, 6.25], [9.431, 7.577, 12.976], [5.014, 1.647, 7.22], [2.054, 9.525, 12.098], [9.275, 4.576, 10.258], [6.356, 9.006, 6.147], [0.539, 3.223, 7.942], [4.599, 8.04, 7.946], [5.807, 3.118, 10.887], [7.193, 3.453, 11.647], [7.801, 7.961, 12.782], [5.016, 5.669, 5.896], [3.93, 6.607, 8.372], [6.117, 8.62, 10.746], [1.248, 7.4, 9.152], [5.29, 4.511, 10.301], [9.648, 1.973, 6.213], [4.716, 5.544, 7.474], [0.185, 10.538, 10.842], [10.43, 6.488, 8.93], [6.643, 5.344, 5.812], [5.637, 10.237, 8.735], [2.336, 6.854, 8.13], [2.965, 3.714, 7.356], [6.07, 1.26, 8.367], [9.12, 2.022, 10.581], [6.993, 7.38, 11.54], [10.417, 3.417, 6.423], [4.815, 8.59, 6.416], [0.881, 8.993, 10.883], [9.85, 0.458, 8.456], [8.005, 10.293, 10.236], [7.123, 0.763, 12.804], [2.181, 1.667, 12.316], [3.488, 5.157, 12.208], [3.967, 4.629, 5.149], [7.546, 1.38, 7.72], [0.984, 8.976, 9.021], [6.286, 0.116, 13.994], [3.644, 0.997, 6.631], [3.87, 9.921, 6.201], [9.304, 4.615, 6.192], [3.691, 0.453, 10.449], [1.226, 3.705, 5.441], [8.981, 5.936, 9.454], [8.783, 3.454, 11.259], [8.76, 9.914, 6.374], [3.258, 1.998, 5.385], [9.438, 0.553, 9.996], [7.305, 9.927, 15.109], [6.113, 2.174, 9.648], [9.566, 5.987, 12.875], [9.518, 3.334, 12.692], [2.073, 2.758, 8.308], [5.501, 4.943, 19.756], [3.514, 8.97, 21.689], [10.29, 6.422, 19.204], [10.102, 7.639, 17.583], [1.762, 7.856, 21.975], [9.211, 2.388, 15.041], [1.25, 7.96, 19.655], [9.566, 10.276, 19.263], [0.386, 4.992, 15.813], [1.187, 5.051, 18.747], [3.854, 9.783, 19.157], [2.587, 0.058, 14.42], [3.503, 1.198, 19.184], [4.353, 8.143, 18.215], [7.513, 9.068, 17.579], [10.513, -0.057, 23.078], [8.761, 4.041, 23.504], [5.26, 4.04, 23.511], [5.082, 2.45, 19.873], [8.764, 1.235, 23.453], [1.765, 9.295, 23.502], [3.312, 3.532, 17.963], [10.554, 2.442, 17.483], [1.837, 2.521, 19.931], [10.512, 8.971, 21.688], [8.761, 9.293, 23.504], [5.262, 6.483, 23.454], [3.514, 5.19, 23.08], [10.509, 1.193, 21.493], [3.514, -0.06, 23.08], [1.759, 6.485, 23.447], [8.725, 2.488, 19.817], [1.758, 1.236, 23.45], [0.927, 9.132, 18.071], [3.556, 4.779, 19.504], [10.09, 10.3, 16.549], [7.013, -0.059, 23.08], [3.515, 3.721, 21.689], [8.761, 2.605, 21.978], [8.589, 7.719, 19.908], [7.008, 3.722, 21.69], [3.514, 1.194, 21.498], [5.263, 9.292, 23.507], [10.562, 1.544, 19.425], [7.007, 6.444, 21.498], [5.8, 8.007, 19.704], [7.01, 8.972, 21.688], [5.026, 9.02, 16.482], [10.512, 6.443, 21.494], [8.761, 7.856, 21.978], [7.011, 5.19, 23.082], [3.473, 8.978, 15.176], [8.624, 5.285, 18.998], [1.376, 3.968, 17.038], [9.883, 8.114, 14.418], [6.257, 0.141, 16.827], [1.765, 4.043, 23.504], [3.514, 6.444, 21.496], [5.266, 1.234, 23.456], [6.386, 3.691, 17.33], [8.764, 6.482, 23.448], [6.913, 2.519, 18.921], [6.933, 6.235, 19.363], [10.513, 3.719, 21.688], [5.262, 7.854, 21.979], [1.764, 2.605, 21.976], [10.513, 5.191, 23.077], [1.588, 0.471, 18.586], [7.715, 9.546, 19.46], [5.062, 9.594, 13.503], [5.261, 2.604, 21.98], [7.011, 1.196, 21.496], [2.696, 3.686, 15.392], [0.168, 0.346, 13.591], [8.838, 8.522, 16.036], [7.954, 5.611, 15.529], [3.381, 5.271, 14.219], [4.502, 2.886, 16.13], [3.502, 6.419, 18.526], [5.201, 4.713, 15.236], [10.129, 8.342, 11.74], [5.604, 1.186, 15.071], [9.022, 1.35, 13.205], [3.267, 7.271, 14.41], [9.458, 1.434, 16.452], [4.176, 9.392, 11.598], [6.505, 5.201, 16.336], [9.442, 4.658, 14.41], [6.47, 0.511, 18.926], [2.508, 8.648, 16.948], [4.55, 1.246, 17.392], [6.152, 6.512, 17.469], [7.875, 1.501, 17.235]]}, "run_times": ["melt and quench of 2 cells with the learned potential PET-MAD, 64 runs (165 atoms): 2,403 to 6,592 s each on 4 vCPUs (AMD EPYC, Intel Xeon).", "r²SCAN relaxation, 128 runs (165 atoms): 144 to 1,420 s each on 16 vCPUs (AMD EPYC, Intel Xeon).", "HSE06 single point, 4 runs (165 atoms): 436 to 690 s each on 16 vCPUs (AMD EPYC, Intel Xeon)."]}